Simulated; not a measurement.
{"formula": "Mg2GaAl9", "space_group": "P4/mmm", "property": "orbital make-up of the electronic states", "method": {"name": "r²SCAN, with Löwdin's projections of the states", "program": "our DFT code", "known_error": "In our tests on 61 crystals, our DFT code and VASP agreed within 0.05 eV on a centre and 1 point on a share nine times in ten, but another choice of orbitals often changes a share by 10 to 60% of itself, and typically moves a centre by 0.1 eV, or by 0.3 for an early metal's d and 0.7 for a metal's p."}, "notes": ["Our DFT code projects the states on free atoms' orbitals, made orthogonal by Löwdin's method, and our own script averages over energy, so counts and shares are approximate.", "A shell's centre is the mean energy of the middle 80% of its filled states, over all its element's atoms, and its marks are the means around their 10% and 90% points. Its count includes its share of the bonds, so a formally empty shell has one too.", "Energies are from the Fermi level, and states are counted down to −17 eV. A shell may have gaps between its marks, so its centre is a mean and needn't be a level. Weight in a distant band can pull a mark far out, and the centre too.", "Densities of states are of both spins, and are converged to about 5%, except beside narrow peaks and in dips. Those at the Fermi level are averaged over about 0.1 eV, so beside a steep edge they take in its tail.", "The rest of the states lies in shells that aren't named, such as most elements' outer s, or in no orbital, as between the atoms. Most metals' empty p shells aren't projected on, so their neighbours' counts and shares take in part of that weight."], "values": {"filled_shells": {"Ga 4s": {"electrons_per_atom": 1.2, "centre_eV": -5.65, "lower_mark_eV": -10.4, "upper_mark_eV": -0.9}, "Ga 4p": {"electrons_per_atom": 2.1, "centre_eV": -4.52, "lower_mark_eV": -8.9, "upper_mark_eV": -0.8}, "Al 3p": {"electrons_per_atom": 2.2, "centre_eV": -4.05, "lower_mark_eV": -8.4, "upper_mark_eV": -0.8}}, "states_at_the_fermi_level_per_eV_per_atom": 0.36, "mean_states_per_eV_per_atom_in_ranges_from_the_fermi_level": {"−1.5 to 0 eV": 0.36, "−0.3 to 0 eV": 0.37, "0 to 0.3 eV": 0.34, "0 to 1.5 eV": 0.38}, "shares_at_the_fermi_level_percent": {"Al 3p": 59, "Ga 4p": 6, "Ga 4s": 3, "the rest": 32}, "states_at_the_fermi_level_per_eV_per_atom_of_its_element": {"Ga 4s": 0.13, "Ga 4p": 0.25, "Al 3p": 0.28}}, "structure": {"cell": {"a": 4.073, "c": 12.241}, "sites": [["Mg", "2g", 0, 0, 0.3322], ["Ga", "1a", 0, 0, 0], ["Al", "1c", 0.5, 0.5, 0], ["Al", "2e", 0, 0.5, 0.5], ["Al", "2h", 0.5, 0.5, 0.3307], ["Al", "4i", 0, 0.5, 0.163]], "relaxed_in": "r²SCAN", "starting_structure": "a calculated one from the Alexandria database"}, "ground_state": {"method": "r²SCAN", "program": "our DFT code", "energy_above_hull_meV_per_atom": 68, "magnetic_order": "none"}, "notes_on_the_results": {"notes": ["Within 1.5 eV of the Fermi level the density of states, per eV and atom and averaged over about 0.1 eV, is highest (0.41) at +0.85 eV. Within 1.5 eV of the Fermi level it is lowest (0.32) at +0.25 eV."]}, "run_times": {"this_property": ["Our DFT code, r²SCAN single point with density of states (12 atoms, 243 k-points, 1,536-point k-mesh for the density of states): 13 s on 16 vCPUs (AMD EPYC)."]}}